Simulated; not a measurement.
{"formula": "C7H8N2O2", "space_group": "P-1", "property": "Bader charges", "method": {"name": "r²SCAN+rVV10, with Bader's analysis of the density", "program": "our DFT code", "known_error": "In our tests on over 100 crystals, our DFT code's and VASP's mean charges of an element differed by 0.01 e in the median, and by about 0.3 e at most, in perchlorates, where our DFT code's match a calculation with all the electrons."}, "notes": ["Sites are numbered by element in the order of the structure's list, and are given only where an element's atoms differ by 0.05 e or more.", "A Bader charge is not an oxidation state: in a salt it's usually smaller, and in an alloy it also counts how the atoms share the space.", "Our own script averages the atoms' charges, and gives any maximum of the density on a bond between two like atoms of a non-metal or metalloid to those atoms.", "The remaining notes are on the crystal's structure and ground state.", "In a crystal of molecules, the gap in r²SCAN+rVV10 was typically 35 to 45% narrower than by G₀W₀ in our tests."], "structure": {"cell": {"a": 4.289, "b": 9.057, "c": 10.174, "alpha": 111.86, "beta": 94.7, "gamma": 105.92}, "sites": [["C", "2i", 0.0643, 0.0741, 0.2888], ["C", "2i", 0.0698, 0.7953, 0.6438], ["C", "2i", 0.1834, 0.9754, 0.34], ["C", "2i", 0.1951, 0.8963, 0.1059], ["C", "2i", 0.2654, 0.8596, 0.2209], ["C", "2i", 0.3653, 0.5378, 0.8499], ["C", "2i", 0.4069, 0.5084, 0.6987], ["H", "2i", 0.0875, 0.7659, 0.5311], ["H", "2i", 0.2129, 0.9876, 0.4501], ["H", "2i", 0.1189, 0.5432, 0.864], ["H", "2i", 0.2166, 0.8467, -0.0059], ["H", "2i", 0.3466, 0.5901, 0.5374], ["H", "2i", 0.3668, 0.7638, 0.2234], ["H", "2i", 0.4537, 0.3413, 0.075], ["H", "2i", 0.4081, 0.4367, 0.8736], ["O", "2i", 0.0727, 0.0264, 0.1458], ["O", "2i", 0.4646, 0.5953, 0.3707], ["N", "2i", 0.1676, 0.7182, 0.7143], ["N", "2i", 0.3, 0.6002, 0.6383]], "relaxed_in": "r²SCAN+rVV10", "starting_structure": "a measured one from the Crystallography Open Database"}, "values": {"mean_charges_e": {"C": 0.43, "H": 0.14, "O": -1.2, "N": -0.84}, "charges_of_unlike_sites_e": {"C1": 0.46, "C2": 0.7, "C3": -0.02, "C4": 0.41, "C5": -0.01, "C6": -0.03, "C7": 1.5, "H1": 0.08, "H2": 0.08, "H3": 0.06, "H4": 0.15, "H5": 0.5, "H6": 0.1, "H7": 0.06, "H8": 0.04, "O1": -1.14, "O2": -1.25, "N1": -0.78, "N2": -0.91}, "mean_basin_volumes_Å3": {"C": 9.7, "H": 6.0, "O": 15.8, "N": 12.4}}, "ground_state": {"method": "r²SCAN+rVV10", "program": "our DFT code", "energy_above_hull_meV_per_atom": 284, "magnetic_order": "none"}, "notes_on_the_results": {"notes": ["The remaining notes are on the crystal's structure and ground state.", "Its volume ends 10% smaller than in the measured structure from which it began. The calculation leaves out thermal and zero-point expansion."]}, "run_times": {"this_property": ["Our DFT code, r²SCAN+rVV10 single point with Bader charges (38 atoms, 120 k-points): 16 s on 16 vCPUs (AMD EPYC)."]}}